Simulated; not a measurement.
{"formula": "Zn3P2S8", "space_group": "P-4n2", "property": "an insulator's quasiparticle gap, as photoemission measures it", "method": {"name": "G₀W₀, starting from the crystal as relaxed in r²SCAN", "program": "dft", "settings": {"start": "HSE06"}, "as_run": ["G₀W₀ from HSE06, by the DFT code, on the structure that r²SCAN relaxed in the DFT code, with the screening's full dependence on frequency and without spin–orbit coupling or phonons."], "by_quantity": ["band gap, least direct gap: G₀W₀ from HSE06"], "in_general": "One step of many-body perturbation theory corrects a starting functional's band edges for screened exchange and correlation. Excitons, phonons and spin–orbit coupling, which usually lower absorption edges, are left out. Started from r²SCAN it averaged 0.1 eV above 24 simple solids' measured gaps, and started from HSE06 0.3, scattering by 0.2. From r²SCAN, shallow filled d levels left gaps too narrow, by 1.4 eV in CuCl and 0.5 in ZnO, probably partly because our basis is incomplete. The DFT code calculates the quasiparticle levels. Our own scripts extrapolate them in plane waves and k-points, interpolate the corrections onto the crystal's denser bands, and for heavy atoms may estimate spin–orbit coupling from its effect in r²SCAN."}, "notes": ["G₀W₀ from HSE06, by the DFT code, on the structure that r²SCAN relaxed in the DFT code, with the screening's full dependence on frequency and without spin–orbit coupling or phonons."], "values": {"band_gap_by_G₀W₀_from_HSE06_in_eV": 4.38, "least_direct_gap_by_G₀W₀_from_HSE06_in_eV": 4.38, "excess_of_the_least_direct_gap_over_the_band_gap_by_G₀W₀_from_HSE06_in_eV": 0}, "structure": {"cell": {"a": 7.833, "c": 9.096}, "sites": [["Zn", "2a", 0, 0, 0], ["Zn", "4h", 0, 0.5, 0.0154], ["P", "4f", 0.2423, 0.2577, 0.25], ["S", "8i", 0.0235, 0.7485, 0.8622], ["S", "8i", 0.0312, 0.237, 0.3749]], "relaxed_in": "r²SCAN", "starting_structure": "a measured one from the Crystallography Open Database"}, "notes_on_the_results": {"notes": ["Band gap by G₀W₀: 4.38 eV, direct, at Γ.", "In HSE06, G₀W₀'s two edge states lie 3.46 eV apart. With bare exact exchange in place of HSE06's exchange and correlation they would lie 9.9 eV apart, so screening takes back 5.5 eV. The quasiparticles' weights Z are 0.79 at the top and 0.81 at the bottom.", "Convergence: 8 k-points, with the screening and the empty bands cut off at 100 eV, give an unconverged 4.21 eV. Extrapolating the mesh, from 4 and 8 points, changes that by +0.03 eV. Extrapolating the basis, by runs with harder PAW files and cutoffs of up to 260 eV on a coarser mesh, from r²SCAN, and by a remainder that is fitted to higher cutoffs in small cells, changes it by +0.15 eV. The numerical error is about ±0.06 eV, mostly from the basis.", "Spin–orbit coupling changes r²SCAN's gap by under 0.02 eV."], "on_the_method": {"caveats": ["The numerical error is about ±0.06 eV, mostly from the basis."], "uncertainty_of_the_calculation": {"band gap": "0.06 eV"}}}, "run_times": {"this_calculation": ["G₀W₀@HSE06 quasiparticle energies with their ground state (26 atoms, 4 k-points, 1,361 bands, 100 eV screening cutoff): 2.1 min on 4 vCPUs (AMD EPYC).", "G₀W₀@HSE06 quasiparticle energies with their ground state (26 atoms, 8 k-points, 1,361 bands, 100 eV screening cutoff): 81 s on 16 vCPUs (AMD EPYC).", "G₀W₀@r²SCAN quasiparticle energies with their ground state, 2 runs (26 atoms, 1 k-point): 18 s (1,361 bands, 100 eV screening cutoff) and 29 s (1,482 bands, 105 eV screening cutoff) on 4 vCPUs (AMD EPYC).", "G₀W₀@r²SCAN quasiparticle energies with their ground state (26 atoms, 1 k-point, 2,804 bands, 165 eV screening cutoff): 25 s on 16 vCPUs (AMD EPYC).", "G₀W₀@r²SCAN quasiparticle energies with their ground state (26 atoms, 1 k-point, 5,431 bands, 260 eV screening cutoff): 1.7 min on 60 vCPUs (AMD EPYC).", "r²SCAN single point with band energies (26 atoms, 3×3×3 k-mesh, bands at 1 k-point): 12 s on 4 vCPUs (AMD EPYC).", "r²SCAN+SOC single point with band energies (26 atoms, 3×3×3 k-mesh, with a search for the band edges over many further k-points): 24 s on 16 vCPUs (AMD EPYC).", "Together these used 2.5 vCPU-hours."]}}